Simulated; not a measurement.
{"formula": "VFe2Pt3", "space_group": "P4/mmm", "property": "magnetic ground state among collinear orders", "method": {"name": "r²SCAN", "program": "dft", "known_error": "On metals of V to Ni other than oxides and halides in our tests, it told rightly whether a magnet has a net moment or is an antiferromagnet in 82 of 96, made strong magnets' net moments 14% too large on average, and gave moments to 13 of 22 that have no magnetic order. Its competing phases and elements may have used any of our builds. Put on one zero, their energies agreed within 0.13 meV per atom in nine of ten, but about one magnetic run in fifty ended in another state."}, "notes": ["The moments are spins alone, and a site's is that within a sphere whose radius is about 0.4 of its atom's shortest bond.", "A label such as Pt2 counts that element's sites, in the structure's order.", "The values with spin–orbit coupling rest on a further run, with no atom moved and the spins started along c. All the others leave it out.", "r²SCAN puts the magnetic metals Cr, Fe and Co too low in energy beside many of their compounds, so one that has been made can seem unstable, most of all where that element is among its competing phases.", "Plain r²SCAN's moments in the antiferromagnetic metals that we tested were about right where the measured ones are large, but 1 to 2 μB too high where those are about 2 μB or less. Plain r²SCAN also gives moments, small or large, to many metals that have no magnetic order."], "caution": "Some of these results are doubtful; see the notes after them.", "values": {"magnetic_order": "antiferromagnetic", "kind_of_order_is_decided_in_this_method": true, "net_moment_μB_per_formula_unit": 0.0, "site_moments_μB": {"Fe": [3.29, -3.29], "Pt2": [0.2, -0.2]}, "with_spin_orbit": {"sizes_of_spin_moments_μB": {"V": 0.0, "Fe": 3.28, "Pt": {"from": 0.0, "to": 0.19}}, "net_spin_moment_μB_per_formula_unit": 0.0}, "without_it_on_the_same_k_points": {"sizes_of_spin_moments_μB": {"V": 0.19, "Fe": 3.28, "Pt": {"from": 0.01, "to": 0.2}}, "net_spin_moment_μB_per_formula_unit": 0.19}, "list_of_orders": [{"order": "the ground state's order (spins opposed in none of the Fe–Fe pairs at 2.72 Å and all at 3.73 Å)", "energy_meV_per_magnetic_atom": -16.3}, {"order": "another order", "energy_meV_per_magnetic_atom": -13.3}, {"order": "spins opposed in none of the V–V pairs at 2.72 Å, none of the Fe–Fe pairs at 2.72 Å, all at 3.73 Å and all of the Fe–V pairs at 3.80 Å (0.2 μB on V)", "energy_meV_per_magnetic_atom": -0.6}, {"order": "parallel spins on Fe with V opposed (0.3 μB on V)", "energy_meV_per_magnetic_atom": 0}, {"order": "spins opposed in all of the V–V pairs at 2.72 Å, all of the Fe–Fe pairs at 2.72 Å, all at 3.73 Å and all of the Fe–V pairs at 3.80 Å (0.7 μB on V)", "energy_meV_per_magnetic_atom": 166}]}, "structure": {"cell": {"a": 2.72, "c": 11.292}, "sites": [["V", "1a", 0, 0, 0], ["Fe", "2g", 0, 0, 0.3349], ["Pt", "1d", 0.5, 0.5, 0.5], ["Pt", "2h", 0.5, 0.5, 0.1656]], "relaxed_in": "r²SCAN", "starting_structure": "a calculated one from the Alexandria database"}, "ground_state": {"method": "r²SCAN", "program": "dft", "energy_above_hull_meV_per_atom": 45}, "notes_on_the_results": {"notes": ["By their coarse meshes of k-points, the list's energies can be several meV off.", "Spins are parallel out to 2.72 Å, and opposed in all of the Fe–Fe pairs at 3.73 Å and in none at 3.85 Å. The spins form alternating (001) layers, 3.7 to 7.6 Å apart.", "This is the lowest state found from 15 collinear starts. The list's distances and energies, per Fe, are from rougher runs with fewer k-points, on the structure relaxed from parallel spins. With the two compared states relaxed and with the full k-points, this state lies 14.3 meV per Fe below parallel spins. The list leaves out further states, from +66 up."]}}